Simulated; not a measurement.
{"formula": "Sc2Se3", "space_group": "C2/m", "property": "point defect", "of": {"defect": "As on Se's site", "site": ["Se", "8j", 0.2487, 0.3362, 0.7553]}, "method": {"name": "DD-RSH-CAM supercell at one k-point, with the atoms held where r²SCAN left them after a search in PBEsol, and corrected for its size", "program": "VASP 6.6.1, with our DFT code for the band gap and the permittivities, and pydefect 0.10.1 for the correction", "known_error": "Four deep acceptors' levels were 0.4 to 1.2 eV deeper than measured."}, "notes": ["Each charge's spin was chosen at a k-point that splits degenerate levels, and in PBEsol unless another came close there, so a higher one may be the true one. Only the nearest neighbours are listed, so longer bonds may be left out."], "caution": "Some of these results are doubtful; see the notes after them.", "values": {"host_band_gap_eV": 1.65, "stable_charges": [3, 2, 1, 0, -1], "transition_levels": [{"charges": "+3/+2", "above_valence_band_eV": 0.2, "below_conduction_band_eV": 1.45}, {"charges": "+2/+1", "above_valence_band_eV": 0.25, "below_conduction_band_eV": 1.39}, {"charges": "+1/0", "above_valence_band_eV": 0.26, "below_conduction_band_eV": 1.39}, {"charges": "0/-1", "above_valence_band_eV": 0.59, "below_conduction_band_eV": 1.05}]}, "structure": {"cell": {"a": 6.67, "b": 11.542, "c": 6.666, "beta": 109.55}, "sites": [["Sc", "2a", 0, 0, 0], ["Sc", "2d", 0, 0.5, 0.5], ["Sc", "4g", 0, 0.3339, 0], ["Se", "4i", 0.2565, 0, 0.7514], ["Se", "8j", 0.2487, 0.3362, 0.7553]], "relaxed_in": "r²SCAN", "starting_structure": "a calculated one from the Alexandria database"}, "ground_state": {"method": "r²SCAN", "program": "our DFT code", "energy_above_hull_meV_per_atom": 0, "magnetic_order": "none"}, "notes_on_the_results": {"notes": ["Charges from +3 to −1 were calculated, in a supercell of 50 atoms whose images lie 10.9 Å apart. There, at one mean-value k-point, away from Γ, VASP relaxed 20 defect structures with PBEsol, and then, with r²SCAN, the best at each charge that the defect held. A relaxation stops, often at its first step in the second functional, once it is predicted to gain under 4 meV more in the first or 8 meV in the second, and that gain is counted. One that runs out of steps may have up to 50 meV left. The size correction (after Kumagai and Oba) uses a static permittivity of 22 to 24 by axis. Of two sites it is on the one that is lowest at a charge of −1, by 0.06 eV in PBEsol. Its other charges were started only there, and on another site its levels may differ.", "VASP then ran DD-RSH-CAM on six of the defect's structures and on the perfect cell, with the atoms held. Those are the states that were stable in r²SCAN or might become so, and the hybrid hasn't tested any other charge. The valence-band top is the perfect cell's highest level, moved by r²SCAN's step from its k-point to the true top, and the gap of 1.6 eV is DD-RSH-CAM's by our DFT code. DD-RSH-CAM's share of exact exchange falls from 100% at short range to 12% at long range, which is the inverse of the crystal's electronic permittivity, and is half way between at 0.4 Å.", "As the Fermi level rises through the gap, the defect's charge goes from +3 to +2, then +1, then 0, then −1. (+3/+2) lies 0.20 eV above the valence-band top and 1.45 eV below the conduction-band bottom. (+2/+1) lies 0.25 eV above the valence-band top and 1.39 eV below the conduction-band bottom. (+1/0) lies 0.26 eV above the valence-band top and 1.39 eV below the conduction-band bottom. (0/−1) lies 0.59 eV above the valence-band top and 1.05 eV below the conduction-band bottom.", "Counting from the valence-band top, the study from r²SCAN's energies, in HSE06's gap of 1.4 eV, has (+1/0) unsettled at 0.10 eV; (0/−1) at 0.37 eV. That puts (0/−1) 1.03 eV below HSE06's conduction-band bottom. That study's energy at a charge of 0 isn't plain r²SCAN's, whose self-interaction tends to spread a carrier. The trapped hole's energy is taken from its orbital, as calculated in the same structure without that carrier.", "At a charge of −1, it has 4 Sc at 2.61 to 2.65 Å, where Se had 4 Sc at 2.69 to 2.74 Å. At a charge of 0, with one unpaired electron and 53% of the atoms' spin on one As, it has 4 Sc at 2.69 to 2.74 Å, where Se had 4 Sc at 2.69 to 2.74 Å. At a charge of +1, with two unpaired electrons and 46% of the atoms' spin on one As, it has 4 Sc at 2.75 to 2.81 Å, where Se had 4 Sc at 2.69 to 2.74 Å. At a charge of +2, with one unpaired electron and 56% of the atoms' spin on one As, it has 1 Se at 2.50 Å and 3 Sc at 2.66 to 3.04 Å, where Se had 4 Sc at 2.69 to 2.74 Å (of which 1 Sc is now 3.55 Å away), and lies 0.8 Å off the site. At a charge of +3, it has 2 Se at 2.45 Å and 2 Sc at 2.58 to 2.80 Å, where Se had 4 Sc at 2.69 to 2.74 Å (of which 2 Sc are now 3.80 to 3.93 Å away), and lies 1.5 Å off the site, and one Sc atom has moved 0.9 Å away from the defect's site.", "With self-interaction taken out, the study in r²SCAN traps a hole 0.37 eV from the valence-band top, at a charge of 0. Methods can differ by half an eV or more on such a carrier, even on one structure.", "That near the valence-band top, and at so high a charge, (+3/+2) and (+2/+1) may not lie in the gap at all, given the error of the correction for the cell's size.", "The charges +2 and +1 are stable by 0.02 eV at most, which is within this method's error, so they may not all be stable.", "Another form of this crystal is 2 meV per atom lower, so this one may be unstable to a distortion that this supercell can't hold.", "The remaining notes are on the crystal's structure and ground state.", "At its size, the gap in r²SCAN is typically 20 to 40% too narrow, by our tests, and can be under half the real one."]}, "run_times": {"this_property": ["Our DFT code, r²SCAN DFPT permittivity and Born charges with their ground state (10 atoms, 4×4×4 k-mesh, 6×6×6 k-mesh for the density and further k-points of its own for the field's response): 83 s on 16 vCPUs (AMD EPYC).", "Our DFT code, RPA@r²SCAN dielectric matrix at one q-point with its ground state (10 atoms, 3 k-points, 1,009 empty bands, 150 eV screening cutoff): 17 s on 16 vCPUs (AMD EPYC).", "Our DFT code, DD-RSH-CAM single point (10 atoms, 4×4×4 k-mesh): 96 s on 16 vCPUs (AMD EPYC).", "Our DFT code, r²SCAN single point (10 atoms, 36 k-points): 6 s on 4 vCPUs (AMD EPYC).", "Our DFT code, HSE06 single point (10 atoms, 4×4×4 k-mesh): 45 s on 16 vCPUs (AMD EPYC).", "Our DFT code, r²SCAN single point with band energies (10 atoms, 84 k-points, bands at 4 k-points): 13 s on 4 vCPUs (AMD EPYC).", "Our DFT code, r²SCAN DFPT Γ-point phonons, permittivity and Born charges with their ground state (10 atoms, 4×4×4 k-mesh, 6×6×6 k-mesh for the density and further k-points of its own for the field's response): 92 s on 16 vCPUs (AMD EPYC).", "pydefect, finite-size charge corrections, 35 runs: 2 to 4 s each on 4 vCPUs (AMD EPYC), summing to 90 s.", "Its runs, timed or not, include those on the perfect crystal, and the semilocal search for the defect's structures."]}}